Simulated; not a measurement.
{"formula": "MgPd2In", "space_group": "Fm-3m", "property": "Bader charges", "method": {"name": "r²SCAN, with Bader's analysis of the density", "program": "our DFT code", "known_error": "In our tests on over 100 crystals, our DFT code's and VASP's mean charges of an element differed by 0.01 e in the median, and by about 0.3 e at most, in perchlorates, where our DFT code's match a calculation with all the electrons."}, "notes": ["A Bader charge is not an oxidation state: in a salt it's usually smaller, and in an alloy it also counts how the atoms share the space.", "Our own script averages the atoms' charges, and gives any maximum of the density on a bond between two like atoms of a non-metal or metalloid to those atoms.", "Electrons between the atoms, as in an electride, count as an atom's unless the density has a maximum there."], "structure": {"cell": {"a": 6.425}, "sites": [["Mg", "4a", 0, 0, 0], ["Pd", "8c", 0.25, 0.25, 0.25], ["In", "4b", 0.5, 0.5, 0.5]], "relaxed_in": "r²SCAN", "starting_structure": "a calculated one from the Open Quantum Materials Database"}, "values": {"mean_charges_e": {"Mg": 1.61, "Pd": -1.02, "In": 0.43}, "mean_basin_volumes_Å3": {"Mg": 5.6, "Pd": 21.7, "In": 17.3}}, "ground_state": {"method": "r²SCAN", "program": "our DFT code", "energy_above_hull_meV_per_atom": 0, "magnetic_order": "none"}, "run_times": {"this_property": ["Our DFT code, r²SCAN single point with Bader charges (4 atoms, 15×15×15 k-mesh): 4 s on 4 vCPUs (AMD EPYC)."]}}